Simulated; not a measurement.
{"formula": "ZrMoO4", "space_group": "I4_1/amd", "property": "lattice thermal conductivity", "of": {"temperature_K": 300}, "method": {"name": "harmonic phonons by finite displacements in r²SCAN+U", "program": "Our DFT code for the forces and phonopy 4.13 for the interpolation, with our own scripts for the force constants and sums", "known_error": "In our tests of r²SCAN, 11 of 136 crystals with a measured structure had an imaginary mode, and in 7 crystals whose lowest mode was at 20i to 73i cm⁻¹, VASP's lay within 9 cm⁻¹ of it."}, "notes": ["The remaining notes are on the crystal's structure and ground state.", "The gap in r²SCAN+U may be too narrow, but a U on Mo or W can also open a gap in a crystal that is really a metal.", "r²SCAN+U can choose the wrong magnetic order, or give one to a crystal that really has none."], "caution": "Some of these results are doubtful; see the notes after them.", "values": {"conductivity_W_per_m_K": null}, "structure": {"origin_choice": 2, "cell": {"a": 5.018, "c": 10.034}, "sites": [["Zr", "4a", 0, 0.75, 0.125], ["Mo", "4b", 0, 0.25, 0.375], ["O", "16f", 0.2562, 0, 0]], "relaxed_in": "r²SCAN+U (U = 2.7 eV on Mo)", "starting_structure": "a calculated one from the Alexandria database"}, "ground_state": {"method": "r²SCAN+U", "program": "our DFT code", "energy_above_hull_meV_per_atom": 46, "magnetic_order": "ferromagnetic"}, "notes_on_the_results": {"notes": ["No conductivity was calculated, since the Boltzmann equation needs every phonon to be real.", "There are imaginary modes at 1 of the 4 wavevectors that were calculated. The lowest calculated mode is 63i cm⁻¹ at Γ. It has 100% of its kinetic energy on O, and moves the atoms mostly along c. O moves furthest. So the crystal would distort at 0 K, unless zero-point motion prevents it. Heat can make such a structure stable, which harmonic phonons can't show.", "The remaining notes are on the crystal's structure and ground state.", "The gap depends on the magnetic order: on the k-points of the final runs in r²SCAN+U, an order with opposed spins at +1.4 meV per Mo has a gap about 0.4 eV wider than the given order's."]}, "run_times": {"this_property": ["Our DFT code, r²SCAN+U single point (12 atoms, 128 k-points, spin-polarised): 10 s on 4 vCPUs (AMD EPYC).", "Our DFT code, r²SCAN+U single point, 26 runs (spin-polarised): from 13 s (12 atoms, 128 k-points) to 39 s (24 atoms, 64 k-points) on 16 vCPUs (AMD EPYC), summing to 11 min.", "Our DFT code, PBEsol+U single point, 5 runs (12 atoms, spin-polarised): from 6 s (75 k-points) to 11 s (288 k-points) on 4 vCPUs (AMD EPYC), summing to 36 s.", "Our DFT code, PBEsol+U search for the lowest filling of the orbitals, 2 runs (12 atoms, 16 k-points, spin-polarised, light settings): 3 to 4 s each on 4 vCPUs (AMD EPYC).", "Our DFT code, PBEsol+U relaxation (12 atoms, 75 k-points, spin-polarised, 5 steps): 11 s on 4 vCPUs (AMD EPYC).", "Our DFT code, PBEsol+U single point with band energies, 3 runs (12 atoms, 288 k-points, spin-polarised): from 13 s (bands at 45 k-points) to 17 s (bands at 61 k-points) on 4 vCPUs (AMD EPYC), summing to 43 s.", "Our DFT code, PBEsol+U DFPT permittivity and Born charges with their ground state (12 atoms, 128 k-points, 128-point k-mesh for the field's response in a reduced basis, 1,920-point k-mesh for the sum of the electric susceptibility, spin-polarised): 3.4 min on 16 vCPUs (AMD EPYC).", "phonopy, phonon spectrum and thermal properties from given force constants (12 atoms): 12 s on 4 vCPUs (Intel Xeon).", "phonopy, phonon density of states from given force constants (12 atoms): 6 s on 4 vCPUs (Intel Xeon).", "Together these used 3.9 vCPU-hours."]}}